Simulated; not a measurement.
{"formula": "La3Rh4In4", "space_group": "Immm", "property": "orbital make-up of the electronic states", "method": {"name": "r²SCAN, with Löwdin's projections of the states", "program": "our DFT code", "known_error": "In our tests on 61 crystals, our DFT code and VASP agreed within 0.05 eV on a centre and 1 point on a share nine times in ten, but another choice of orbitals often changes a share by 10 to 60% of itself, and typically moves a centre by 0.1 eV, or by 0.3 for an early metal's d and 0.7 for a metal's p."}, "notes": ["Our DFT code projects the states on free atoms' orbitals, made orthogonal by Löwdin's method, and our own script averages over energy, so counts and shares are approximate.", "A shell's centre is the mean energy of the middle 80% of its filled states, over all its element's atoms, and its marks are the means around their 10% and 90% points. Its count includes its share of the bonds, so a formally empty shell has one too.", "Energies are from the Fermi level, and states are counted down to −12 eV, or −17 for La 5d, In 5s and In 5p. A shell may have gaps between its marks, so its centre is a mean and needn't be a level. Weight in a distant band can pull a mark far out, and the centre too.", "Densities of states are of both spins, and are converged to about 5%, except beside narrow peaks and in dips. Those at the Fermi level are averaged over about 0.1 eV, so beside a steep edge they take in its tail.", "The rest of the states lies in shells that aren't named, such as most elements' outer s, or in no orbital, as between the atoms. Most metals' empty p shells aren't projected on, so their neighbours' counts and shares take in part of that weight.", "The d shell of La is wide enough to take in part of the neighbours' states, so its weight in the filled states and at the Fermi level can be too high.", "The f shell of La is empty in the free atom, so its count is mixed in from other states, and its weight in the filled states and at the Fermi level depends much on the projection.", "These states are calculated without spin–orbit coupling, which would split In 5p."], "structure": {"cell": {"a": 4.035, "b": 8.084, "c": 15.2}, "sites": [["La", "2a", 0, 0, 0], ["La", "4j", 0.5, 0, 0.3863], ["Rh", "4h", 0, 0.2251, 0.5], ["Rh", "4i", 0, 0, 0.2369], ["In", "8l", 0, 0.3078, 0.326]], "relaxed_in": "r²SCAN", "starting_structure": "a calculated one from the Alexandria database"}, "values": {"filled_shells": {"La 5d": {"electrons_per_atom": 2.0, "centre_eV": -2.34, "lower_mark_eV": -5.2, "upper_mark_eV": -0.5}, "La 4f": {"electrons_per_atom": 0.2, "centre_eV": -1.51, "lower_mark_eV": -2.9, "upper_mark_eV": -0.3}, "Rh 4d": {"electrons_per_atom": 8.5, "centre_eV": -2.04, "lower_mark_eV": -3.2, "upper_mark_eV": -1.1}, "In 5s": {"electrons_per_atom": 1.1, "centre_eV": -5.84, "lower_mark_eV": -7.7, "upper_mark_eV": -2.0}, "In 5p": {"electrons_per_atom": 1.9, "centre_eV": -2.69, "lower_mark_eV": -6.2, "upper_mark_eV": -0.4}}, "states_at_the_fermi_level_per_eV_per_atom": 0.52, "mean_states_per_eV_per_atom_in_ranges_from_the_fermi_level": {"−1.5 to 0 eV": 0.71, "−0.3 to 0 eV": 0.52, "0 to 0.3 eV": 0.49, "0 to 1.5 eV": 0.54}, "shares_at_the_fermi_level_percent": {"In 5p": 33, "Rh 4d": 27, "La 5d": 25, "La 4f": 4, "In 5s": 3, "the rest": 9}, "states_at_the_fermi_level_per_eV_per_atom_of_its_element": {"La 5d": 0.48, "La 4f": 0.072, "Rh 4d": 0.39, "In 5s": 0.045, "In 5p": 0.47}}, "ground_state": {"method": "r²SCAN", "program": "our DFT code", "energy_above_hull_meV_per_atom": 46, "magnetic_order": "none"}, "notes_on_the_results": {"notes": ["Within 1.5 eV of the Fermi level the density of states, per eV and atom and averaged over about 0.1 eV, is highest (1.55) at the lower end of that range. Within 1.5 eV of the Fermi level it is lowest (0.45) at +0.30 eV."]}, "run_times": {"this_property": ["Our DFT code, r²SCAN single point with density of states (11 atoms, 9×9×9 k-mesh, 17×17×17 k-mesh for the density of states): 2.6 min on 16 vCPUs (Intel Xeon)."]}}